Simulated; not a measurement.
{"formula": "La4Pt3", "space_group": "R-3c", "property": "orbital make-up of the electronic states", "method": {"name": "r²SCAN, with Löwdin's projections of the states", "program": "our DFT code", "known_error": "In our tests on 61 crystals, our DFT code and VASP agreed within 0.05 eV on a centre and 1 point on a share nine times in ten, but another choice of orbitals often changes a share by 10 to 60% of itself, and typically moves a centre by 0.1 eV, or by 0.3 for an early metal's d and 0.7 for a metal's p."}, "notes": ["Our DFT code projects the states on free atoms' orbitals, made orthogonal by Löwdin's method, and our own script averages over energy, so counts and shares are approximate.", "A shell's centre is the mean energy of the middle 80% of its filled states, over all its element's atoms, and its marks are the means around their 10% and 90% points. Its count includes its share of the bonds, so a formally empty shell has one too.", "Energies are from the Fermi level, and states are counted down to −12 eV, or −17 for La 5d. A shell may have gaps between its marks, so its centre is a mean and needn't be a level. Weight in a distant band can pull a mark far out, and the centre too.", "Densities of states are of both spins, and are converged to about 5%, except beside narrow peaks and in dips. Those at the Fermi level are averaged over about 0.1 eV, so beside a steep edge they take in its tail.", "The rest of the states lies in shells that aren't named, such as most elements' outer s, or in no orbital, as between the atoms. Most metals' empty p shells aren't projected on, so their neighbours' counts and shares take in part of that weight.", "The d shell of La is wide enough to take in part of the neighbours' states, so its weight in the filled states and at the Fermi level can be too high.", "The f shell of La is empty in the free atom, so its count is mixed in from other states, and its weight in the filled states and at the Fermi level depends much on the projection.", "These states are calculated without spin–orbit coupling, which would split Pt 5d."], "values": {"filled_shells": {"La 5d": {"electrons_per_atom": 2.1, "centre_eV": -2.48, "lower_mark_eV": -4.3, "upper_mark_eV": -0.3}, "La 4f": {"electrons_per_atom": 0.2, "centre_eV": -2.59, "lower_mark_eV": -4.0, "upper_mark_eV": -0.2}, "Pt 5d": {"electrons_per_atom": 8.9, "centre_eV": -3.59, "lower_mark_eV": -4.2, "upper_mark_eV": -3.1}}, "states_at_the_fermi_level_per_eV_per_atom": 0.82, "mean_states_per_eV_per_atom_in_ranges_from_the_fermi_level": {"−1.5 to 0 eV": 0.56, "−0.3 to 0 eV": 0.69, "0 to 0.3 eV": 1.04, "0 to 1.5 eV": 1.13}, "shares_at_the_fermi_level_percent": {"La 5d": 71, "La 4f": 7, "Pt 5d": 5, "the rest": 17}, "states_at_the_fermi_level_per_eV_per_atom_of_its_element": {"La 5d": 1.02, "La 4f": 0.11, "Pt 5d": 0.097}}, "structure": {"cell": {"a": 13.341, "c": 7.6}, "sites": [["La", "6b", 0, 0, 0], ["La", "18e", 0.4491, 0, 0.25], ["Pt", "18e", 0.1851, 0, 0.25]], "relaxed_in": "r²SCAN", "starting_structure": "a calculated one from the Alexandria database"}, "ground_state": {"method": "r²SCAN", "program": "our DFT code", "energy_above_hull_meV_per_atom": 0, "magnetic_order": "none"}, "notes_on_the_results": {"notes": ["Within 1.5 eV of the Fermi level the density of states, per eV and atom and averaged over about 0.1 eV, is highest (1.53) at +0.90 eV. Within 1.5 eV of the Fermi level it is lowest (0.059) at the lower end of that range."]}, "run_times": {"this_property": ["Our DFT code, r²SCAN single point with density of states (14 atoms, 6×6×6 k-mesh, 11×11×11 k-mesh for the density of states): 61 s on 16 vCPUs (AMD EPYC)."]}}